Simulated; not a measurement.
{"formula": "Zn4BeS5", "space_group": "I-4m2", "property": "surface energy and band edges", "of": {"face": "(0 0 1)", "termination": "half a plane of Be, with S at 1.12 Å beneath it as cut"}, "method": {"name": "r²SCAN on a slab, with HSE06 for the band edges that are marked so", "program": "dft", "known_error": "In our tests on ten faces, ionisation energies were on average 0.4 eV off in HSE06 and 0.8 in r²SCAN, and up to 1.1 and 1.7 too low (MgO), and seven faces' affinities 0.3 and 0.4 eV off on average, and up to 0.9 and 1.2; the surface energy is untested."}, "notes": ["The cut leaves half of one plane on each side, and a face that ends in a whole plane can have very different values.", "The cut breaks 14.4 Be–S (2.17 Å) bonds per nm², for the two new faces together.", "The slab is bare and stoichiometric. A learned potential (PET-OMat) chose its cut and starting positions, from which r²SCAN relaxed it, with its middle held. A reconstruction may have been missed.", "The remaining notes are on the crystal's structure and ground state.", "The gap in r²SCAN is typically 20 to 30% too narrow, by our tests."], "structure": {"cell": {"a": 3.726, "c": 26.625}, "sites": [["Zn", "4e", 0, 0, 0.1981], ["Zn", "4e", 0, 0, 0.4057], ["Be", "2a", 0, 0, 0], ["S", "2c", 0, 0.5, 0.25], ["S", "4f", 0, 0.5, 0.042], ["S", "4f", 0, 0.5, 0.6462]], "relaxed_in": "r²SCAN", "starting_structure": "a calculated one, made by putting other elements into a structure from the Materials Project or the Crystallography Open Database and relaxing it with the learned potential PET-OMat", "slab": {"atoms": 40, "thickness_A": 26.6, "surface_cell": {"a": 5.27, "b": 5.27, "gamma": 90.0}}}, "values": {"surface_energy_J_per_m2": 0.79, "ionisation_energy_eV": 6.09, "electron_affinity_eV": 2.99, "ionisation_energy_hse06_eV": 6.56, "electron_affinity_hse06_eV": 2.8, "gap_at_face_eV": 3.1, "tensile_surface_stress_averaged_over_directions_N_per_m": -1.2, "outer_atoms_move_out_from_slab_middle_A": {"Be": -0.97}}, "ground_state": {"method": "r²SCAN", "program": "dft", "energy_above_hull_meV_per_atom": 22, "magnetic_order": "none"}, "run_times": {"this_property": ["The learned potential PET-OMat, first guess at the structure, which DFT may not use (10 atoms): 8 s on 4 vCPUs (AMD EPYC).", "The learned potential PET-OMat, screening and relaxations of candidate slabs, 4 runs (at most 128 atoms): from 47 s (1 face) to 3.9 min (14 faces) on 16 vCPUs, summing to 6.8 min.", "r²SCAN relaxation in a fixed cell (60 atoms, 4 k-points, cell with vacuum, 4 steps): 2.1 min on 4 vCPUs (Intel Xeon Platinum 8259CL).", "r²SCAN single point (60 atoms, 8 k-points, cell with vacuum): 4 s on one H100 GPU.", "r²SCAN single point, 3 runs (10 atoms): from 9 s (104 k-points) to 28 s (84 k-points) on 4 vCPUs, summing to 50 s.", "r²SCAN relaxation in a fixed cell, 5 runs (cell with vacuum): from 13 s (20 atoms, 16 k-points, 4 steps) to 60 s (90 atoms, 4 k-points, 5 steps) on 16 vCPUs (Intel Xeon), summing to 3.3 min.", "r²SCAN single point, 9 runs: from 15 s (60 atoms, 3 k-points, cell with vacuum) to 3.5 min (50 atoms, 60 k-points, cell with vacuum) on 16 vCPUs, summing to 11 min.", "r²SCAN single point, 5 runs: from 8 s (20 atoms, 9 k-points, cell with vacuum) to 33 s (60 atoms, 4 k-points, cell with vacuum) on 4 vCPUs, summing to 1.7 min.", "r²SCAN single point with band energies, 3 runs (cell with vacuum): from 43 s (40 atoms, 16 k-points, bands at 28 k-points) to 2.6 min (90 atoms, 8 k-points, bands at 13 k-points) on 16 vCPUs (Intel Xeon), summing to 5.4 min.", "r²SCAN single point with band energies, 2 runs (10 atoms, bands at 1 k-point): 4 s (49 k-points) and 6 s (25 k-points) on 4 vCPUs.", "HSE06 single point with band energies (10 atoms, 25 k-points, bands at 3 k-points): 11 s on 16 vCPUs (Intel Xeon).", "HSE06 single point, 3 runs (cell with vacuum): from 23 s (20 atoms, 9 k-points) to 2.4 min (60 atoms, 4 k-points) on 16 vCPUs, summing to 5.2 min.", "Together these used 8.9 vCPU-hours and 4 s of an H100.", "These runs were for 5 cuts of its faces together."]}}